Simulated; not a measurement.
{"formula": "Ca3Rh2Ga4", "space_group": "C2/m", "property": "plasma frequency and Fermi velocity", "method": {"name": "r²SCAN", "program": "The DFT code and BoltzTraP2 26.3.1", "known_error": "In our tests on 28 metals, its plasma frequencies missed the measured ones by 13% in the median and were mostly too high, most of all in the magnets Fe and FeSn, at 1.7 and 2.6 times the measured."}, "notes": ["BoltzTraP2 interpolated the bands from 853 irreducible k-points. The sums over the Fermi surface are at 300 K, without spin–orbit coupling. The plasma frequency is Drude's, unscreened. All electrons are taken to have one mean free path λ, which isn't calculated. Correlations that make electrons heavier are left out."], "structure": {"cell": {"a": 10.732, "b": 4.358, "c": 8.336, "beta": 103.97}, "sites": [["Ca", "2a", 0, 0, 0], ["Ca", "4i", 0.3833, 0, 0.3055], ["Rh", "4i", 0.3084, 0, 0.6395], ["Ga", "4i", 0.1065, 0, 0.4127], ["Ga", "4i", 0.2762, 0, 0.9237]], "relaxed_in": "r²SCAN", "starting_structure": "a calculated one from the Alexandria database"}, "values": {"plasma_frequency_eV": 3.11, "rms_fermi_velocity_1e5_m_per_s": 4.04, "resistivity_times_mean_free_path_1e-16_ohm_m2": 22.0, "lowest_plasma_frequency_eV": 2.28, "highest_plasma_frequency_eV": 3.73, "resistivity_times_mean_free_path_along_best_axis_1e-16_ohm_m2": 16.9, "resistivity_times_mean_free_path_along_worst_axis_1e-16_ohm_m2": 37.9}, "ground_state": {"method": "r²SCAN", "program": "dft", "energy_above_hull_meV_per_atom": 48, "magnetic_order": "none"}, "notes_on_the_results": {"notes": ["The plasma frequency is 3.73 eV at 15° from c, 3.14 along b and 2.28 at 15° from the normal to the bc plane, with a root mean square of 3.11. On their own k-mesh, these sums have 0.48 states per eV and atom at the Fermi level.", "The resistivity times λ is 16.9 × 10⁻¹⁶ Ω m² at 13° from c, 19.7 along b and 37.9 at 13° from the normal to the bc plane, with a harmonic mean of 22.0."]}, "run_times": {"this_property": ["r²SCAN single point with band energies, 5 runs (9 atoms, 240 k-points): from 13 s (bands at 128 k-points) to 25 s (bands at 320 k-points) on 16 vCPUs, summing to 1.7 min.", "BoltzTraP2, band interpolation and Boltzmann transport, 3 runs (9 atoms, 5 bands): from 3 s (128 irreducible k-points) to 5 s (853 irreducible k-points) on 4 vCPUs (AMD EPYC), summing to 11 s.", "Together these used 28 vCPU-minutes."]}}